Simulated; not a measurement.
{"formula": "Rb2TlTcI8", "space_group": "P2/m", "property": "relaxed structure and formation energy", "method": {"name": "r²SCAN+rVV10", "program": "our DFT code", "known_error": "On layered crystals in our tests, it missed measured formation enthalpies by 0.08 eV per atom and volumes by 1.9% on average. Its competing phases and elements may have used any of our builds. Put on one zero, their energies agreed within 0.13 meV per atom in nine of ten, but about one magnetic run in fifty ended in another state."}, "notes": ["The values with spin–orbit coupling rest on a further run, with no atom moved and the spins started along c. All the others leave it out. In our tests on six compounds, our DFT code and VASP differed by 0.01 eV per atom on average in the coupling's effect on the formation energy.", "The hull is built from a list of measured and predicted phases of these elements, in the same method. Most of those were relaxed by a learned potential and then loosely by DFT, which in a few left the potential's cell as it was.", "In our tests the cohesive energies of 22 transition metals missed by 0.4 eV per atom on average, and a compound carries its elements' errors in proportion.", "Without spin–orbit coupling, which lowers free atoms of Tl, Pb, Bi and Po, the cohesive energy is too high.", "The density takes Tc's mass number as 98.", "A label such as I1 counts that element's sites, in the structure's order.", "The formation energy is relative to bcc Rb, hcp Tl, hcp Tc and solid I₂.", "Our list of phases has no other structure of this formula, so none was compared.", "Technetium has no stable isotope, so this crystal is radioactive.", "Its gap is called direct or indirect in the zone of the magnetic cell, which is twice as large as the crystal's primitive cell and folds its bands.", "Its band edges weren't searched for again with spin–orbit coupling, so its gap with that may be too wide. Its two gaps alone don't show whether spin–orbit coupling has inverted the bands.", "Without a U, the gap in r²SCAN+rVV10 of a compound with moments on an open d shell can be several times too narrow.", "r²SCAN+rVV10 can choose the wrong magnetic order, or give one to a crystal that really has none."], "caution": "Some of these results are doubtful; see the notes after them.", "structure": {"cell": {"a": 6.51, "b": 8.902, "c": 8.774, "beta": 94.07}, "sites": [["Rb", "2i", 0, 0.241, 0], ["Tl", "1c", 0, 0, 0.5], ["Tc", "1f", 0, 0.5, 0.5], ["I", "2m", 0.3185, 0, 0.7858], ["I", "2n", 0.2631, 0.5, 0.7595], ["I", "4o", 0.2364, 0.283, 0.3789]], "relaxed_in": "r²SCAN+rVV10", "before_relaxation": {"source": "a calculated one from the Alexandria database", "space_group": "P2/m", "cell": {"a": 7.472, "b": 9.637, "c": 8.848, "beta": 108.51}, "sites": [["Rb", "2i", 0, 0.2483, 0], ["Tl", "1c", 0, 0, 0.5], ["Tc", "1f", 0, 0.5, 0.5], ["I", "2m", 0.2972, 0, 0.8433], ["I", "2n", 0.2405, 0.5, 0.8104], ["I", "4o", 0.2204, 0.2977, 0.428]]}}, "values": {"formation_energy_eV_per_atom": -0.716, "energy_above_hull_meV_per_atom": 107, "cohesive_energy_eV_per_atom": 2.57, "band_gap_eV": 0.12, "gap_is_direct": false, "least_direct_gap_eV": 0.15, "density_g_per_cm3": 4.87, "volume_Å3_per_atom": 42.27, "magnetic_order": "antiferromagnetic", "kind_of_order_is_decided_in_this_method": true, "net_moment_μB_per_formula_unit": 0.0, "formation_energy_with_spin_orbit_eV_per_atom": -0.701, "band_gap_with_spin_orbit_eV": 0.17, "dimensions_of_bonding": 2, "is_polar": false, "nearest_neighbours_Å": {"Tc–I": 2.73, "Tl–I": 3.14, "Rb–I": 3.58}, "neighbours": {"Rb": "6 I (2 at 3.58, 2 at 3.60 and 2 at 3.64 Å)", "Tl": "6 I (2 at 3.14 and 4 at 3.17 Å) [TlI₆ octahedron, angles 75 to 105°]", "Tc": "6 I (4 at 2.73 and 2 at 2.75 Å) [TcI₆ octahedron]", "I1": "1 Tl at 3.14 Å and 2 Rb at 3.60 Å", "I2": "1 Tc at 2.75 Å and 2 Rb at 3.64 Å", "I3": "1 Tc at 2.73 Å, 1 Tl at 3.17 Å (Tc–I–Tl 98°) and 1 Rb at 3.58 Å"}, "lowest_mixture_of_other_formulas": [{"formula": "Rb2TcI6", "space_group": "Fm-3m", "share_of_atoms": 0.75, "formation_energy_eV_per_atom": -0.931, "structure_is_from": "the Materials Project"}, {"formula": "TlI3", "space_group": "Pnma", "share_of_atoms": 0.167, "formation_energy_eV_per_atom": -0.383, "structure_is_from": "the Materials Project"}, {"formula": "TlI", "space_group": "Cmcm", "share_of_atoms": 0.083, "formation_energy_eV_per_atom": -0.724, "structure_is_from": "the Materials Project"}], "energy_above_that_mixture_meV_per_atom": 107}, "notes_on_the_results": {"notes": ["DFT reaches this structure both by itself and after a learned potential has taken the relaxation's first steps. No distortion of lower symmetry was looked for, except any that an order of spins or orbitals brings, so the crystal may be unstable against one.", "The crystal's relaxation moved far from the starting structure.", "Through its 6 I, Tl shares edges with 2 Tc. Through its 6 I, Tc shares edges with 2 Tl. That count leaves out Rb.", "The strongest bonds, judged by their lengths, form layers, and the shortest contact between those is I–I at 3.91 Å."]}, "run_times": {"relaxation_and_ground_state": ["The learned potential PET-MAD, first guess at the structure, which DFT may not use (12 atoms): 14 s on 4 vCPUs (AMD EPYC).", "Our DFT code, r²SCAN+rVV10 single point, 3 runs (12 atoms): from 18 s (40 k-points, light settings) to 26 s (20 k-points, spin-polarised) on 4 vCPUs (Intel Xeon), summing to 70 s.", "Our DFT code, r²SCAN+rVV10 single point, 18 runs (spin-polarised, light settings): from 9 s (12 atoms, 40 k-points) to 37 s (24 atoms, 18 k-points) on 16 vCPUs (Intel Xeon), summing to 5.5 min.", "Our DFT code, r²SCAN+rVV10 relaxation, 6 runs (spin-polarised): from 9 s (12 atoms, 36 k-points, 2 steps) to 3.2 min (24 atoms, 40 k-points, 7 steps) on 16 vCPUs, summing to 6.9 min.", "Our DFT code, r²SCAN+rVV10 single point with band energies, 3 runs (24 atoms, spin-polarised): from 49 s (12 k-points, bands at 11 k-points) to 3.3 min (48 k-points, bands at 66 k-points) on 16 vCPUs (Intel Xeon), summing to 6.2 min.", "Our DFT code, r²SCAN+rVV10+SOC single point with band energies (24 atoms, 12 k-points, bands at 11 k-points): 2.1 min on 16 vCPUs (Intel Xeon).", "Together these used 5.6 vCPU-hours."]}}